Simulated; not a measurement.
{"material": "amorphous B₅₅C₃₃N₁₂ at 3.109 g/cm³", "family": "covalent amorphous films", "design": {"base": "B", "second": "C", "second_percent": 33, "third": "N", "third_percent": 12, "fourth": null, "fourth_percent": 0, "packing": 103}, "nominal_atomic_percent": {"B": 55.0, "C": 33.0, "N": 12.0}, "method": "One cell of this glass, which learned potentials quenched from the melt and DFT then relaxed. One cell's values scatter about the glass's. Springs hindered gas molecules from forming while it was hot, and where there is Si they also hinder any O from bonding to C or H. The density is an input. So fast a quench leaves far more dangling bonds than a real film has, and the composition may really crystallise or unmix. VASP then calculated the cells in r²SCAN+rVV10 at one k-point, without spin. A cell counts as relaxed if no force is over 0.15 eV/Å. A learned potential proposes how the ions follow a strain or a field, and directions in which it slides are pinned. That can leave one cell's modulus a fifth too high. The moduli are Voigt's averages, an upper bound. Neighbours are counted within 0.4 Å of the sum of their covalent radii but not across four-membered rings, and their means are over the atoms other than hydrogen. The mean bond length averages each kind of bond's median, and leaves out bonds to hydrogen. The formation energy is from the elements' crystals and molecules, whose runs had their own cutoff and k-meshes, with no correction. The electrons' responses are plain r²SCAN's. The spectrum is of independent electrons on a finer mesh, with the empty bands raised by HSE06's shift. The index is at 633 nm, from ε∞ in a finite field, with that spectrum's dispersion. A defect's absorption can pull a cell's index below √ε∞.", "check_against_measurements": {"summary": "Against measurements on deposited films, at their measured densities, this method's mean error, and its root-mean-square error in a change, were: Young's modulus 15% high and 31% (9 cases, and 4 with no value); index 31% high and 76% (10 cases, and 7 with no value); dielectric constant κ 4% low and 23% (13 cases, and 1 with no value). Over amorphous materials of all sorts, they were 1% high and 2% for 50 bond lengths, and 1% high and 13% for 53 coordination numbers. The index did no better than predicting no change. No formation energy or thermal conductivity was compared.", "properties": {"Young's modulus": {"bar": "missed, with an error in a change of 31%, against a bar of 22% and 143% for predicting no change", "least_change_taken_as_resolved": "37%"}, "dielectric constant κ": {"bar": "missed, with an error in a change of 23%, against a bar of 15% and 40% for predicting no change", "least_change_taken_as_resolved": "27%"}, "mean bond length": {"bar": "missed, with an error in a change of 2.7% among films, against a bar of 2% and 22% for predicting no change", "least_change_taken_as_resolved": "4%"}, "mean coordination number": {"bar": "missed, with an error in a change of 13% (15% among films), against a bar of 10% and 69% for predicting no change", "least_change_taken_as_resolved": "17%"}}, "failed": {"refractive index": "an error in a change of 76%, against a bar of 3.5% and 18% for predicting no change"}}, "atoms_in_the_cell": {"B": 56, "C": 34, "N": 12}, "density_g_per_cm3": 3.109, "youngs_modulus_gpa": 582.903, "mean_coordination": 4.412, "mean_bond_length_angstrom": 1.614, "formation_energy_ev_per_atom": 0.166, "pressure_gpa": 27.101, "static_dielectric_constant": 12.576, "refractive_index": 3.256, "bulk_modulus_gpa": 357.55, "shear_modulus_gpa": 237.283, "electronic_dielectric_constant": 9.885, "hse06_gap_between_levels_at_gamma_ev": 1.617, "failures": [], "structure_from_the_learned_potential": {"cubic_cell_side_angstrom": 8.578, "positions_angstrom": {"B": [[5.358, 1.557, 7.516], [6.247, 4.194, 1.373], [8.445, 0.001, 5.177], [5.819, 2.133, 2.865], [3.875, 7.091, 3.961], [6.333, 6.491, 2.509], [1.499, 2.638, 4.138], [2.389, 2.947, 1.793], [3.936, 3.221, 3.887], [3.618, 8.409, 6.617], [4.619, 3.901, 7.862], [1.113, 2.715, 8.041], [0.716, 3.435, 1.955], [8.51, 8.073, 7.641], [8.482, 5.176, 3.609], [6.194, 8.186, 6.483], [4.083, 2.703, 0.946], [7.555, 6.529, 4.968], [3.005, 3.325, 6.069], [3.843, 4.787, 3.154], [4.678, 1.227, 5.001], [0.054, 8.418, 0.756], [4.629, 6.978, 8.155], [2.638, 2.148, 0.11], [0.626, 2.61, 6.41], [2.279, 1.156, 4.085], [8.208, 6.235, 7.782], [8.539, 7.398, 2.965], [6.449, 8.51, 3.91], [5.611, 3.241, 5.698], [6.691, 6.311, 8.346], [3.781, 5.111, 1.269], [2.42, 4.885, 8.207], [2.427, 8.537, 5.257], [4.449, 7.157, 2.286], [1.13, 1.194, 5.267], [6.101, 0.38, 8.557], [5.395, 4.427, 3.714], [0.237, 1.154, 2.931], [2.251, 7.062, 7.706], [2.395, 4.612, 2.274], [6.835, 3.804, 7.774], [1.12, 2.056, 0.991], [4.607, 1.026, 0.484], [2.783, 7.781, 2.704], [0.505, 4.979, 7.065], [3.642, 5.757, 6.185], [8.1, 5.886, 0.882], [5.969, 0.536, 1.643], [3.461, 0.995, 2.742], [7.533, 3.216, 3.889], [7.875, 1.603, 5.969], [2.145, 0.809, 6.698], [7.962, 2.156, 0.544], [5.319, 6.249, 4.842], [1.53, 6.459, 1.7]], "C": [[2.459, 4.981, 4.088], [5.685, 4.77, 5.233], [6.363, 3.575, 2.856], [4.024, 6.603, 0.886], [0.459, 7.053, 5.536], [7.443, 3.552, 0.517], [3.682, 0.184, 4.213], [1.941, 3.877, 5.0], [4.775, 4.055, 0.764], [0.077, 4.393, 0.862], [2.467, 0.272, 1.668], [4.927, 5.986, 3.295], [6.2, 7.443, 5.125], [1.372, 5.524, 3.12], [6.82, 2.316, 5.02], [3.065, 0.614, 0.375], [0.684, 4.104, 5.76], [2.266, 2.279, 7.019], [1.065, 4.236, 8.322], [2.574, 6.241, 0.533], [0.818, 6.775, 6.968], [0.221, 2.677, 3.207], [1.475, 7.115, 3.371], [3.458, 4.501, 7.068], [2.909, 6.168, 4.869], [1.751, 7.154, 4.844], [2.819, 2.367, 3.198], [4.72, 1.58, 1.952], [7.071, 5.113, 5.639], [7.266, 5.138, 7.103], [8.003, 0.087, 3.629], [7.324, 0.801, 0.847], [7.635, 0.276, 6.616], [8.138, 4.423, 4.899]], "N": [[5.785, 7.942, 2.499], [5.957, 1.376, 4.182], [1.074, 0.711, 1.627], [6.603, 5.777, 1.2], [4.872, 0.664, 6.415], [5.689, 3.022, 7.209], [2.506, 8.545, 7.828], [0.202, 7.071, 1.484], [5.925, 7.55, 7.893], [3.714, 6.957, 7.005], [7.586, 6.282, 3.407], [4.25, 2.693, 5.206]]}}, "structure_relaxed_by_dft": {"cubic_cell_side_angstrom": 8.578, "positions_angstrom": {"B": [[5.393, 1.54, 7.532], [6.262, 4.168, 1.381], [8.543, 8.505, 5.25], [5.757, 2.059, 2.799], [3.897, 7.082, 4.028], [6.349, 6.452, 2.527], [1.539, 2.705, 4.099], [2.367, 3.005, 1.685], [3.912, 3.193, 3.848], [3.858, 8.524, 6.568], [4.623, 3.9, 7.882], [1.088, 2.705, 7.981], [0.653, 3.464, 1.915], [0.269, 8.552, 7.824], [8.546, 5.075, 3.564], [6.382, 8.136, 6.487], [4.057, 2.637, 0.857], [7.659, 6.43, 4.902], [3.013, 3.331, 6.095], [3.802, 4.763, 3.169], [4.724, 1.186, 4.968], [8.447, 8.575, 0.861], [4.633, 7.078, 8.217], [2.545, 2.087, 0.111], [0.596, 2.62, 6.369], [2.389, 1.268, 4.135], [8.221, 6.122, 7.748], [0.03, 7.356, 2.982], [6.511, 8.453, 3.928], [5.598, 3.181, 5.699], [6.688, 6.275, 8.388], [3.936, 5.079, 1.352], [2.4, 4.904, 8.206], [2.215, 8.554, 5.151], [4.472, 7.119, 2.326], [1.321, 1.365, 5.377], [6.031, 0.392, 8.572], [5.387, 4.35, 3.713], [0.116, 1.199, 2.948], [2.157, 7.074, 7.638], [2.288, 4.742, 2.011], [6.792, 3.811, 7.769], [1.059, 2.099, 0.976], [4.405, 0.946, 0.374], [2.827, 7.732, 2.757], [0.652, 4.958, 6.995], [3.652, 5.837, 6.3], [8.086, 5.969, 0.892], [5.875, 0.517, 1.654], [3.401, 0.937, 2.707], [7.498, 3.203, 3.872], [7.844, 1.654, 6.015], [2.431, 0.706, 6.667], [7.915, 2.24, 0.641], [5.351, 6.179, 4.848], [1.623, 7.109, 1.481]], "C": [[2.556, 4.976, 4.185], [5.667, 4.707, 5.243], [6.331, 3.522, 2.842], [4.038, 6.552, 0.908], [0.452, 6.99, 5.535], [7.459, 3.624, 0.499], [3.621, 0.188, 4.189], [1.998, 3.878, 5.016], [4.795, 3.999, 0.78], [0.09, 4.485, 0.824], [2.255, 0.122, 1.627], [4.933, 5.943, 3.317], [6.287, 7.342, 5.142], [1.492, 5.409, 3.204], [6.795, 2.291, 5.012], [2.784, 0.544, 0.323], [0.702, 4.104, 5.735], [2.208, 2.236, 6.925], [1.063, 4.23, 8.279], [2.563, 6.192, 0.629], [0.837, 6.557, 6.926], [0.21, 2.728, 3.228], [1.527, 6.943, 3.349], [3.477, 4.527, 7.104], [2.96, 6.181, 4.958], [1.764, 7.108, 4.845], [2.782, 2.389, 3.099], [4.605, 1.497, 1.892], [7.031, 5.008, 5.669], [7.177, 5.157, 7.125], [8.085, 0.063, 3.712], [7.198, 0.931, 0.952], [7.83, 0.29, 6.657], [8.124, 4.434, 4.945]], "N": [[5.811, 7.911, 2.532], [5.97, 1.318, 4.133], [0.941, 0.807, 1.714], [6.595, 5.759, 1.225], [5.129, 0.585, 6.335], [5.69, 3.004, 7.217], [1.881, 8.516, 7.846], [0.15, 7.204, 1.439], [6.011, 7.531, 7.928], [3.694, 7.13, 7.084], [7.659, 6.216, 3.364], [4.244, 2.651, 5.192]]}}, "run_times": ["melt and quenches on learned NEPs in LAMMPS, and an anneal on PET-MAD-S 1.6, 6 runs (98 to 102 atoms): 6,152 to 7,848 s each on 4 vCPUs (AMD EPYC).", "r²SCAN+rVV10 relaxation in VASP, 6 runs (98 to 102 atoms): 360 to 1,464 s each on 16 vCPUs (AMD EPYC, Intel Xeon).", "r²SCAN response to a field in VASP, 4 runs (98 to 102 atoms): 312 to 875 s each on 16 vCPUs (AMD EPYC, Intel Xeon).", "r²SCAN+rVV10 force constants in VASP, 3 runs (98 to 102 atoms): 345 to 919 s each on 16 vCPUs (Intel Xeon).", "r²SCAN+rVV10 elastic constants in VASP, 6 runs (98 to 102 atoms): 492 to 1,075 s each on 16 vCPUs (AMD EPYC, Intel Xeon).", "HSE06 levels in VASP, 4 runs (98 to 102 atoms): 47 to 68 s each on 16 vCPUs (AMD EPYC).", "r²SCAN optical spectrum in VASP, 4 runs (98 to 102 atoms): 104 to 230 s each on 16 vCPUs (AMD EPYC, Intel Xeon).", "r²SCAN+rVV10 force constants in VASP, with no result: 274 s on 16 vCPUs (Intel Xeon)."]}